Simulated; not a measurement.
{"formula": "In5As3Se3", "space_group": "Pmm2", "property": "effective masses", "method": {"name": "r²SCAN+rVV10 without spin–orbit coupling or phonons, as the bare bands' conductivity masses, averaged over each edge's carriers at 300 K", "program": "The DFT code and BoltzTraP2 26.3.1"}, "notes": ["A carrier's mass is the harmonic mean over directions.", "The distance to the next band is the least at one k-point, among the states within 0.1 eV of the edge.", "Values are capped at 50 mₑ. A heavier mass is only rough, and the interpolation's noise can make it far too light.", "Coordinates of k are in the reciprocal axes of the conventional cell."], "caution": "Some of these results are doubtful; see the notes after them.", "values": {"electron_mass_mₑ": 0.085, "electron_masses_by_direction_mₑ": {"along a": 0.072, "along b": 0.088, "along c": 0.099}, "electron_density_of_states_mass_mₑ": 0.079, "effective_density_of_conduction_states_at_300_K_per_cm3": 5.6e+17, "conduction_bottom_at": "Γ", "distance_to_the_next_conduction_band_eV": 1.41, "hole_mass_mₑ": 1.0, "hole_masses_by_direction_mₑ": {"along a": 0.4, "along c": 2.5, "along b": "over 50"}, "hole_density_of_states_mass_mₑ": 2.1, "effective_density_of_valence_states_at_300_K_per_cm3": 7.6e+19, "valence_top_at": "zone-boundary point k = (0, 0.5, 0)", "distance_to_the_next_valence_band_eV": 0.25}, "structure": {"cell": {"a": 4.221, "b": 12.622, "c": 5.993}, "sites": [["In", "1a", 0, 0, 0], ["In", "2g", 0, 0.3454, 0.0093], ["In", "2h", 0.5, 0.1721, 0.5038], ["As", "1c", 0.5, 0, 0.2573], ["As", "2g", 0, 0.1735, 0.7608], ["Se", "1b", 0, 0.5, 0.7416], ["Se", "2h", 0.5, 0.351, 0.2812]], "relaxed_in": "r²SCAN+rVV10", "starting_structure": "a calculated one, made by putting other elements into a structure from the Materials Project or the Crystallography Open Database and relaxing it with the learned potential PET-OMat"}, "ground_state": {"method": "r²SCAN+rVV10", "program": "dft", "energy_above_hull_meV_per_atom": 15, "magnetic_order": "none"}, "notes_on_the_results": {"notes": ["The valence band comes within 0.02 eV of its top at Γ too.", "Holes, whose edge lies at the zone-boundary point k = (0, 0.5, 0): 0.40 mₑ along a, 2.52 along c and 230 along b, with a harmonic mean of 1.03. Their band comes within 0.02 eV of that edge at Γ, where the gap counts as direct. Their density-of-states mass, with all bands and valleys, is 2.10 mₑ. At the edge's own wavevector, the next band lies 0.27 eV lower. Among the states within 0.1 eV of the edge, that vertical distance falls to about 0.25 eV.", "The gap of these bands, 0.40 eV, is well under HSE06's with spin–orbit coupling, 0.87, so a light band's mass is probably too light.", "The remaining notes are on the crystal's structure and ground state.", "In r²SCAN+rVV10, a gap as narrow as this crystal's is often half the real one, or less."], "on_the_method": {"known_error": "These bands' gap is far from HSE06's, which our tests don't cover, and a light band's mass can then be off by a factor of two or more."}}, "run_times": {"this_property": ["r²SCAN+rVV10 single point with band energies, 6 runs (11 atoms, 72 k-points): from 10 s (bands at 42 k-points) to 55 s (bands at 320 k-points) on 16 vCPUs (AMD EPYC), summing to 2.4 min.", "r²SCAN+rVV10 single point with band energies (11 atoms, 72 k-points, bands at 1 k-point): 15 s on 4 vCPUs (AMD EPYC).", "BoltzTraP2, band interpolation and Boltzmann transport (11 atoms, 4 bands, 315 irreducible k-points): 10 s on 4 vCPUs (AMD EPYC).", "Together these used 40 vCPU-minutes."]}}